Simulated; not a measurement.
{"step": "CH3OH* → CH3* + OH*", "covered_by": "dmpd*, 2 in the cell, or 1.3 a nm²", "abbreviations": {"dmpd": "2,4-dimethylpentadienyl, C7H11"}, "face": "Ru(0001)", "about": "Part of a network of reactions for the thermal atomic layer deposition of Ru on itself. The slab was cut from the crystal at rev-vdW-DF2's lattice (a = 2.711, c = 4.276 Å), and is 6.4 Å thick, with its lowest 50% of atoms held. In rev-vdW-DF2's tests of this slab with Cl, CO and an adatom, a finer k-mesh than the energies' moved an energy of adsorption by up to 0.01 eV (0.5%), a wider cell (where the site was the same) by 0.01 eV (0.6%), and more held layers by 0.07 eV (3.3%), where the percentages are of those energies' mean size.", "method": "Plane-wave PAW DFT in our DFT code. rev-vdW-DF2 made the structures and vibrations, from starts that learned potentials proposed, and r²SCAN+rVV10, optB88-vdW and RPBE are single points on those structures. optB88-vdW is close kin to rev-vdW-DF2, so their agreement shows little. RPBE has no dispersion, so it binds large fragments too weakly, to the slab and to each other. A star marks what is adsorbed. Energies are electronic, with no zero-point energy unless they say so. PET-MAD ran with D3 dispersion. The slab is Ru100, with its lowest 50 atoms held, in a cell of 1.59 nm² by 25 Å, with a dipole correction. Its k-mesh is 2×2 shifted for structures and 3×3 shifted for energies, which are extrapolated from a Gaussian smearing of 0.2 eV. Each energy had a search for lower electronic states. rev-vdW-DF2's also tested for a magnet, and the other methods have spin only where it found one. In a bond or a structure the slab's atoms are marked (s) and the layer's (l), and z is from the slab's highest atom under the layer alone. Atoms count as bonded within 1.22 times the sum of their covalent radii plus 0.1 Å, and hollows of different stacking aren't told apart. Wavenumbers are with the slab held still, so by the reduced mass the stretch of a bond to one of its atoms is too low, by up to about half where that atom is much the lighter. The layer is held still too, so the stretch of a heavy atom's bond to one of its light atoms can be several times too low. The layer's copies are spectators, and whatever the equation names is added to them. Every structure has that same count, which stay whole on the slab but are arranged anew, and its energy is taken against the layer alone, as its own search arranged it, which needn't be the lowest way. What is added can squeeze the spectators into the rest of a small cell, which can cost more than on a wide face at this coverage. Only a metal atom that is added, bare or in a complex, may bond to spectators, and not if one of its ligands is their like. Any other bond to one counts as another species, and so as another step. Whether such a layer would form, or last at a process's temperature, isn't tested here. Each reactant and product is at its lowest found, in a cell of its own with the whole layer.", "the_layer_alone_in_rev-vdW-DF2": {"copies_by_their_bonds": {"C to 1 Ru (×3); C to 3 Ru (×2); H to 1 Ru": 2}}, "search": "The learned potential PET-MAD began 18 scans and 40 guesses with the bonds half made, tried tops in 112 further arrangements of the spectators, and refined the lowest. DFT tried 3 of its lowest paths, and a lower one may exist. Moves between sites, of the spectators too, are taken to be faster than the step.", "known_errors": ["Against 15 barriers of small molecules on Ru, Rh, Ir and NiAl, derived from measurements (three are those of functionals that match molecular beams, one of them RPBE), the mean absolute error was 0.41 eV (46% of the mean size) in rev-vdW-DF2, 0.50 (55%) in r²SCAN+rVV10, 0.35 (39%) in optB88-vdW and 0.16 (18%) in RPBE. On average rev-vdW-DF2 put the 7 from the gas 0.56 eV (77%) too low, the 5 splittings on the surface 0.29 eV (31%) too low and the 3 recombinations 0.28 eV (22%) too high. In rev-vdW-DF2, 29 differences between them of over 0.2 eV (0.87 on average) were 58% off, and 86% had the right sign. So rev-vdW-DF2 missed our pass mark (0.2 eV and 25%, with differences under 50% off and 85% right in sign). RPBE met it. Trends between faces are barely tested. No measured case had a halogen, a precursor or a large ligand, or was on Mo or a silicide.", "That check is of clean faces. Among spectators only two values were checked, water's binding among O on Ru and CO's barrier to burning among O on Rh (with 0.44 of a layer, against the measured 0.5), and the mean absolute error was 0.18 eV (20% of the mean size) in rev-vdW-DF2, 0.33 (37%) in r²SCAN+rVV10, 0.18 (21%) in optB88-vdW and 0.27 (30%) in RPBE. These are too few for a pass.", "A lower arrangement may exist. A fragment that is no step's reactant has seldom had such a start.", "Of 161 random states and tops on covered faces, a search twice as long from another seed found one lower by over 0.1 eV for 29 (18%), by 1.12 eV at most, and only a higher one for 25. It found one for 1 of the 2 that had none.", "In 14 random cases with no spin in the narrower cells, VASP's r²SCAN+rVV10 gave the saddles' heights over their two ends within 0.008 eV of this program's on average (1.0% of their mean size), and 0.04 eV at worst."], "outcome": "The top is a saddle that was converged on DFT's forces, with a negative curvature along its mode. DFT relaxations from its two sides gave the structures before and after it. Those could stop at 0.05 eV/Å, so either may be a shelf and no true minimum.", "top_above_the_reactants_eV": {"covered": {"rev-vdW-DF2": 1.61, "r²SCAN+rVV10": 1.54, "optB88-vdW": 1.44, "RPBE": 1.49, "range": "0.17 eV, 11% of their mean size (0.17 eV without RPBE)"}, "clean": {"rev-vdW-DF2": 1.68, "r²SCAN+rVV10": 1.83, "optB88-vdW": 1.67, "RPBE": 1.82}}, "top_above_the_free_molecule_eV": {"covered": {"rev-vdW-DF2": 0.98, "r²SCAN+rVV10": 0.74, "optB88-vdW": 0.79, "RPBE": 1.54, "range": "0.80 eV, 79% of their mean size (0.24 eV without RPBE)", "signs": "agree"}, "clean": {"rev-vdW-DF2": 0.92, "r²SCAN+rVV10": 0.91, "optB88-vdW": 0.88, "RPBE": 1.7}}, "top_above_the_products_eV": {"covered": {"rev-vdW-DF2": 2.41, "r²SCAN+rVV10": 2.42, "optB88-vdW": 2.17, "RPBE": 1.94, "range": "0.48 eV, 21% of their mean size (0.25 eV without RPBE)"}, "clean": {"rev-vdW-DF2": 2.64, "r²SCAN+rVV10": 2.95, "optB88-vdW": 2.5, "RPBE": 2.38}}, "reaction_energy_eV": {"covered": {"rev-vdW-DF2": -0.8, "r²SCAN+rVV10": -0.87, "optB88-vdW": -0.73, "RPBE": -0.46, "range": "0.41 eV, 57% of their mean size (0.14 eV without RPBE)", "signs": "agree"}, "clean": {"rev-vdW-DF2": -0.96, "r²SCAN+rVV10": -1.12, "optB88-vdW": -0.83, "RPBE": -0.56}}, "rise_of_the_top_from_the_clean_face_eV": {"rev-vdW-DF2": 0.06, "r²SCAN+rVV10": -0.17, "optB88-vdW": -0.09, "RPBE": -0.16, "range": "0.23 eV, 192% of their mean size (0.23 eV without RPBE)", "signs": "differ"}, "rates": {"about": "By transition-state theory, at kT/h over the highest in free energy of the top and the two sides, with no tunnelling, diffusion or count of equivalent paths. Where two fragments meet, a constant is per site, and is to be multiplied by both coverages. The adsorbate's atoms vibrate harmonically on a rigid slab, with imaginary modes and those under 50 cm⁻¹ raised to that, which understates the entropy of what is loosely bound. They leave out the layer's own vibrations and the entropy of its arrangements.", "°C": [200, 300, 400], "forward": {"rev-vdW-DF2_zero_point_change_to_the_top_eV": -0.21, "rev-vdW-DF2_prefactor_over_the_top_at_300_°C_per_s": "9.4e+13", "log10_rate_constant_per_s": {"rev-vdW-DF2": [-1.2, 1.6, 3.6], "r²SCAN+rVV10": [-0.4, 2.3, 4.2], "optB88-vdW": [0.7, 3.1, 4.9], "RPBE": [0.2, 2.8, 4.6], "range": [1.9, 1.5, 1.3], "range_without_RPBE": [1.9, 1.5, 1.3]}}, "backward": {"rev-vdW-DF2_zero_point_change_to_the_top_eV": -0.03, "rev-vdW-DF2_prefactor_over_the_top_at_300_°C_per_s": "6.3e+14", "log10_rate_constant_per_s": {"rev-vdW-DF2": [-10.7, -6.1, -2.9], "r²SCAN+rVV10": [-10.8, -6.2, -3.0], "optB88-vdW": [-8.2, -4.1, -1.2], "RPBE": [-5.7, -2.0, 0.6], "range": [5.1, 4.2, 3.6], "range_without_RPBE": [2.6, 2.1, 1.8]}}, "from_the_gas": {"about": "Of an ideal gas that is trapped at every collision, and then either leaves or takes this step, on 15 sites a nm². It assumes a free way to where the path begins, which may be a ready hole in the layer, so the real chance may be orders of magnitude lower.", "collisions_per_site_and_s_at_10_Pa": [14000.0, 13000.0, 12000.0], "log10_chance_per_collision_if_the_way_in_is_free": {"rev-vdW-DF2": [-11.2, -9.4, -8.1], "r²SCAN+rVV10": [-8.7, -7.3, -6.3], "optB88-vdW": [-9.2, -7.7, -6.7], "RPBE": [-17.1, -14.3, -12.3], "range": [8.4, 7.0, 6.0], "range_without_RPBE": [2.5, 2.1, 1.8]}}}, "in_rev-vdW-DF2": {"apart": {"CH3OH*": "O to 1 Ru", "CH3*": "C to 3 Ru", "OH*": "O to 3 Ru"}, "along_the_path": {"before": {"eV_against_the_top_on_the_structures_mesh": -1.67, "parting_C1–O5_Å": 1.44, "bonded": "O to 1 Ru"}, "top": {"eV_against_the_top_on_the_structures_mesh": 0.0, "parting_C1–O5_Å": 2.58, "bonded": "O to 2 Ru"}, "after": {"eV_against_the_top_on_the_structures_mesh": -2.16, "parting_C1–O5_Å": 2.99, "bonded": "C to 3 Ru; H to 1 Ru (×2); O to 2 Ru"}}, "at_the_top": {"bonds_to_the_slab_Å": {"O5–Ru(s)": [2.15, 2.19]}, "own_bonds_Å": {"C1–H2": 1.09, "C1–H3": 1.09, "C1–H4": 1.09, "O5–H6": 0.98}, "bader_charge_e": -0.52, "bader_charges_e": {"C1": -0.1, "H2": 0.03, "H3": 0.03, "H4": 0.03, "O5": -1.03, "H6": 0.52}, "work_function_eV": {"the_layer_alone": 3.85, "with_it": 3.94}, "moment_of_the_cell_μB": 0.9, "wavenumbers_cm-1": "139i 33 65 97 142 151 241 300 359 561 622 658 1351 1358 3018 3190 3205 3496", "to_the_nearest_spectators_Å": ["H3–H(l) 2.46", "H3–H(l) 2.50"], "structure_Å": "C1 0.00 0.00 3.52; H2 0.86 -0.49 3.98; H3 0.17 0.81 2.82; H4 -1.00 -0.21 3.88; O5 -0.57 -1.66 1.63; H6 0.22 -2.04 2.07; Ru(s) -1.21 -2.84 -0.11; Ru(s) 0.09 -0.56 -0.10; H(l) -1.87 1.96 2.04; H(l) 1.26 3.05 2.98"}}, "notes": ["Some of the clean face's values are from a cell of another width.", "The top's structure and vibrations were found without spin. Its single point has spin, which lowers it by 0.24 eV in rev-vdW-DF2."], "doubts": ["Some of these results are doubtful; see the notes after them."], "notes_on_the_results": {"doubts": ["The top has a force of 0.39 eV/Å in the run that gave its energy."]}, "run_times": ["a search for a fragment's layers with the learned potential PET-MAD (244 atoms): 5,777 s on 16 vCPUs (AMD EPYC).", "anneals by molecular dynamics, and relaxations with a learned potential, and not DFT (136 atoms): 109 s on one shared H100.", "relaxations with a learned potential, and not DFT (136 atoms): 1 s on one shared H100.", "rev-vdW-DF2 relaxation of a slab in our DFT code, 4 runs (136 atoms): 282 to 364 s each on 16 vCPUs (AMD EPYC).", "rev-vdW-DF2 single point on a slab in our DFT code, with a search for lower electronic states, 5 runs (136 to 142 atoms): 92 to 1,135 s each on 16 vCPUs (AMD EPYC).", "a search for a fragment's poses with the learned potential PET-MAD (106 atoms): 218 s on 16 vCPUs (AMD EPYC).", "a search for a step's saddles with the learned potential PET-MAD, 2 runs (106 to 142 atoms): 4,217 to 7,180 s each on 16 vCPUs (AMD EPYC, Intel Xeon).", "a search for a fragment's poses among spectators with the learned potential PET-MAD (142 atoms): 487 s on 16 vCPUs (Intel Xeon).", "rev-vdW-DF2 search for a saddle and its ends in our DFT code, with the learned potential PET-MAD choosing the steps, 2 runs (142 atoms): 2,110 to 23,539 s each on 16 vCPUs (AMD EPYC, Intel Xeon).", "r²SCAN+rVV10 single point on a slab in our DFT code, with a search for lower electronic states (136 atoms): 489 s on 16 vCPUs (AMD EPYC).", "optB88-vdW single point on a slab in our DFT code, with a search for lower electronic states (136 atoms): 145 s on 16 vCPUs (AMD EPYC).", "RPBE single point on a slab in our DFT code, with a search for lower electronic states (136 atoms): 117 s on 16 vCPUs (AMD EPYC).", "r²SCAN+rVV10 single point on a slab in our DFT code, with a search for lower electronic states, 2 runs (142 atoms): 545 to 785 s each on 32 vCPUs (AMD EPYC, Intel Xeon).", "optB88-vdW single point on a slab in our DFT code, with a search for lower electronic states, 2 runs (142 atoms): 334 to 518 s each on 32 vCPUs (AMD EPYC, Intel Xeon).", "RPBE single point on a slab in our DFT code, with a search for lower electronic states, 2 runs (142 atoms): 313 to 314 s each on 32 vCPUs (AMD EPYC).", "rev-vdW-DF2 force constants of an adsorbate by finite differences in our DFT code, 2 runs (142 atoms): 1,403 to 1,975 s each on 16 vCPUs (AMD EPYC, Intel Xeon)."]}